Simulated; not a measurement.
{"formula": "MgS", "space_group": "R3m", "property": "surface energy and band edges", "of": {"face": "(1 0 -1 4)", "terminations": ["S, with Mg at 0.26 Å beneath it as cut", "Mg, with 2 S at 0.27 Å beneath it as cut"]}, "method": {"name": "r²SCAN on a slab", "program": "dft"}, "notes": ["The cut breaks 10.8 Mg–S (2.45 to 2.46 Å) bonds per nm², for the two new faces together.", "The slab's two sides differ, so its energy and stress are their means, and any pair of numbers is in the order of the terminations.", "The slab is bare and stoichiometric. A learned potential (PET-OMat) chose its cut and starting positions, from which r²SCAN relaxed it, with its middle held.", "The remaining notes are on the crystal's structure and ground state.", "The gap in r²SCAN is typically 20 to 30% too narrow, by our tests."], "caution": "Some of these results are doubtful; see the notes after them.", "structure": {"cell": {"a": 4.015, "c": 39.012}, "sites": [["Mg", "3a", 0, 0, 0], ["Mg", "3a", 0, 0, 0.1662], ["Mg", "3a", 0, 0, 0.4164], ["Mg", "3a", 0, 0, 0.5831], ["S", "3a", 0, 0, 0.1033], ["S", "3a", 0, 0, 0.3536], ["S", "3a", 0, 0, 0.5201], ["S", "3a", 0, 0, 0.937]], "relaxed_in": "r²SCAN", "starting_structure": "a calculated one from the Alexandria database", "slab": {"atoms": 32, "thickness_A": 13.1, "surface_cell": {"a": 4.01, "b": 13.81, "gamma": 90.0}}}, "values": {"mean_surface_energy_J_per_m2": null, "ionisation_energy_eV": null, "electron_affinity_eV": null}, "ground_state": {"method": "r²SCAN", "program": "dft", "energy_above_hull_meV_per_atom": 27, "magnetic_order": "none"}, "notes_on_the_results": {"notes": ["More than 3.5 Å below the face, neighbouring atoms move 1.2 Å against each other as the slab relaxes, so it may no longer be a piece of this crystal. So its figures are unreliable, and none is given as a value.", "The remaining notes are on the crystal's structure and ground state.", "The crystal lies 27 meV per atom above another structure of this formula, a measured one (COD 9008672) in space group Fm-3m."], "on_the_method": {"known_error": "None applies, since it gives no value."}}, "run_times": {"this_property": ["The learned potential PET-OMat, first guess at the structure, which DFT may not use (8 atoms): 12 s on 4 vCPUs (AMD EPYC).", "The learned potential PET-OMat, screening and relaxations of candidate slabs, 5 runs (at most 128 atoms): from 55 s (1 face) to 5.1 min (14 faces) on 16 vCPUs, summing to 9.7 min.", "r²SCAN relaxation in a fixed cell, 3 runs (cell with vacuum, 4 steps): from 23 s (32 atoms, 8 k-points) to 46 s (72 atoms, 6 k-points) on 16 vCPUs (Intel Xeon), summing to 1.8 min.", "r²SCAN single point, 21 runs: from 15 s (32 atoms, 10 k-points, cell with vacuum) to 7.2 min (80 atoms, 35 k-points, cell with vacuum) on 16 vCPUs, summing to 38 min.", "r²SCAN single point, 8 runs: from 11 s (8 atoms, 72 k-points) to 38 s (48 atoms, 2 k-points, cell with vacuum) on 4 vCPUs (Intel Xeon), summing to 2.7 min.", "r²SCAN single point with band energies (72 atoms, 6 k-points, bands at 17 k-points, cell with vacuum): 2.5 min on 16 vCPUs (Intel Xeon).", "r²SCAN single point with band energies (8 atoms, 49 k-points, bands at 1 k-point): 6 s on 4 vCPUs (Intel Xeon).", "HSE06 single point with band energies (8 atoms, 49 k-points, bands at 2 k-points): 26 s on 16 vCPUs (Intel Xeon).", "HSE06 single point (48 atoms, 2 k-points, cell with vacuum): 58 s on 16 vCPUs (Intel Xeon).", "Together these used 14 vCPU-hours.", "These runs were for 8 cuts of its faces together."]}}